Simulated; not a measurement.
{"formula": "Li2AgRuF8", "space_group": "Cmmm", "property": "orbital make-up of the electronic states", "method": {"name": "r²SCAN, with Löwdin's projections of the states", "program": "our DFT code", "known_error": "In our tests on 61 crystals, our DFT code and VASP agreed within 0.05 eV on a centre and 1 point on a share nine times in ten, but another choice of orbitals often changes a share by 10 to 60% of itself, and typically moves a centre by 0.1 eV, or by 0.3 for an early metal's d and 0.7 for a metal's p."}, "notes": ["Our DFT code projects the states on free atoms' orbitals, made orthogonal by Löwdin's method, and our own script averages over energy, so counts and shares are approximate.", "A shell's centre is the mean energy of the middle 80% of its filled states, over all its element's atoms, and its marks are the means around their 10% and 90% points. Its count includes its share of the bonds, so a formally empty shell has one too.", "What a shell has below the lowest energy that is counted, as in the 2s bands of N, O and F, is left out, so its count can be short.", "Energies are from the valence-band top, and states are counted down to −12 eV. A shell may have gaps between its marks, so its centre is a mean and needn't be a level. Weight in a distant band can pull a mark far out, and the centre too.", "The shares of the highest filled and the lowest empty state are means over any states that are degenerate with them. Those within 0.3 eV can differ, since a flatter band nearby can outweigh that state.", "The rest of the states lies in shells that aren't named, such as most elements' outer s, or in no orbital, as between the atoms. Most metals' empty p shells aren't projected on, so their neighbours' counts and shares take in part of that weight.", "The remaining notes are on the crystal's structure and ground state.", "r²SCAN can choose the wrong magnetic order, or give one to a crystal that really has none."], "caution": "The crystal's structure or ground state is in some doubt; see the notes after the results.", "structure": {"cell": {"a": 6.362, "b": 6.638, "c": 6.885}, "sites": [["Li", "4k", 0, 0, 0.2119], ["Ag", "2b", 0.5, 0, 0], ["Ru", "2c", 0.5, 0, 0.5], ["F", "4i", 0, 0.1888, 0], ["F", "4j", 0, 0.2187, 0.5], ["F", "8o", 0.2973, 0, 0.2918]], "relaxed_in": "r²SCAN", "starting_structure": "a calculated one from the Alexandria database"}, "values": {"filled_shells": {"Ag 4d": {"electrons_per_atom": 9.4, "centre_eV": -2.48, "lower_mark_eV": -5.0, "upper_mark_eV": -1.2}, "Ru 4d": {"electrons_per_atom": 5.5, "centre_eV": -4.38, "lower_mark_eV": -7.3, "upper_mark_eV": -0.7}, "F 2p": {"electrons_per_atom": 5.6, "centre_eV": -4.43, "lower_mark_eV": -6.6, "upper_mark_eV": -2.4}}, "shares_within_0.3_eV_of_the_valence_band_top_percent": {"Ru 4d": 62, "F 2p": 24, "Ag 4d": 11, "the rest": 4}, "shares_within_0.3_eV_of_the_conduction_band_bottom_percent": {"Ag 4d": 47, "F 2p": 34, "Ru 4d": 14, "the rest": 4}, "shares_of_the_highest_filled_state_percent": {"Ru 4d": 73, "F 2p": 25, "the rest": 2}, "shares_of_the_lowest_empty_state_percent": {"Ag 4d": 61, "F 2p": 33, "the rest": 5}}, "ground_state": {"method": "r²SCAN", "program": "our DFT code", "energy_above_hull_meV_per_atom": 43, "magnetic_order": "antiferromagnetic"}, "notes_on_the_results": {"notes": ["The remaining notes are on the crystal's structure and ground state.", "Without a U, the gap in r²SCAN of a compound with moments on an open d shell can be several times too narrow.", "The ground state leaves out spin–orbit coupling, which is strong on Ru, and can change or remove the moments, and with them the order and any gap."]}, "run_times": {"this_property": ["Our DFT code, r²SCAN single point with density of states (24 atoms, 140 k-points, 576-point k-mesh for the density of states, spin-polarised): 76 s on 16 vCPUs (Intel Xeon)."]}}